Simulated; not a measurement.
{"formula": "K2MgCl4", "space_group": "I4/mmm", "property": "Seebeck coefficient against doping and temperature", "of": {"carriers": "electrons"}, "method": {"name": "Boltzmann equation at a constant relaxation time, on r²SCAN's bands with spin–orbit coupling and without rVV10", "program": "Our DFT code and BoltzTraP2 26.3.1", "known_error": "In our only tests with gaps over 1 eV in r²SCAN, on three oxides and TiCoSb, whose gaps reach 2.2 eV, it fell short of all 14 measured coefficients, typically by a third."}, "notes": ["BoltzTraP2 interpolated the bands from 91 k-points that symmetry leaves distinct, and misses further points near the edges by about 2 meV.", "Each mass is that of one parabolic band with as many electrons and the same conductivity or Seebeck coefficient.", "The values without an axis are for grains of all orientations side by side.", "While one sign of carrier conducts, the coefficient depends on how the relaxation time changes with energy, and not on its length. The second set of values has scattering in proportion to the density of states, which in doped crystals missed measurements by more, nearly always falling short, and sometimes had the wrong sign.", "The highest power factor is sought among the dopings of 10¹⁷ to 10²¹ per cm³ that give the coefficient the carriers' own sign, and leave the Fermi level within 0.5 eV of the gap.", "Doping only moves the Fermi level in the static crystal's bands, which is crude at 10²¹ per cm³. Phonon drag and polarons are left out, and whether the crystal can be so doped or so heated isn't calculated.", "The remaining notes are on the crystal's structure and ground state.", "The gap of a halide in r²SCAN+rVV10 is typically 25 to 35% too narrow, by our tests."], "caution": "Some of these results are doubtful; see the notes after them.", "values": {"net_doping_per_cm3": [1e+18, 1e+19, 1e+20, 1e+21], "seebeck_coefficient_microvolt_per_K": {"300 K": [-383, -194, -59, null], "600 K": [-473, -278, -110, null], "900 K": [-526, -330, -149, null]}, "seebeck_coefficient_with_scattering_by_density_of_states_microvolt_per_K": {"300 K": [-334, -152, -36, null], "600 K": [-424, -231, -74, null], "900 K": [-475, -280, -105, null]}, "seebeck_coefficient_by_axis_microvolt_per_K": {"a": {"300 K": [-383, -194, -59, null], "600 K": [-473, -279, -110, null], "900 K": [-528, -331, -151, null]}, "c": {"300 K": [-382, -194, -58, null], "600 K": [-472, -277, -108, null], "900 K": [-523, -327, -145, null]}}, "conductivity_over_relaxation_time_1e18_per_ohm_m_s": {"300 K": [0.066, 0.65, 6.2, null], "600 K": [0.064, 0.63, 6.1, null], "900 K": [0.062, 0.61, 5.9, null]}, "conductivity_over_relaxation_time_by_axis_1e18_per_ohm_m_s": {"a": {"300 K": [0.067, 0.67, 6.4, null], "600 K": [0.065, 0.65, 6.3, null], "900 K": [0.064, 0.63, 6.1, null]}, "c": {"300 K": [0.062, 0.61, 5.8, null], "600 K": [0.06, 0.59, 5.6, null], "900 K": [0.057, 0.57, 5.4, null]}}, "fermi_level_above_the_conduction_band_bottom_eV": {"300 K": [-0.05, 0.02, 0.18, null], "600 K": [-0.15, -0.03, 0.16, null], "900 K": [-0.28, -0.1, 0.14, null]}, "conductivity_mass_in_electron_masses": {"300 K": [0.43, 0.43, 0.46, null], "600 K": [0.44, 0.45, 0.47, null], "900 K": [0.46, 0.46, 0.48, null]}, "seebeck_mass_in_electron_masses": {"300 K": [0.42, 0.42, 0.43, null], "600 K": [0.43, 0.43, 0.43, null], "900 K": [0.43, 0.43, 0.43, null]}, "highest_power_factor_over_relaxation_time_1e10_W_per_m_K2_s": {"300 K": 2.7, "600 K": 7.4, "900 K": 13}, "doping_at_that_power_factor_per_cm3": {"300 K": 3e+19, "600 K": 7e+19, "900 K": 1e+20}, "seebeck_coefficient_at_that_power_factor_microvolt_per_K": {"300 K": -129, "600 K": -136, "900 K": -139}, "gap_of_these_bands_eV": 5.79}, "structure": {"cell": {"a": 4.896, "c": 15.502}, "sites": [["K", "4e", 0, 0, 0.3583], ["Mg", "2a", 0, 0, 0], ["Cl", "4c", 0, 0.5, 0], ["Cl", "4e", 0, 0, 0.1612]], "relaxed_in": "r²SCAN+rVV10", "starting_structure": "a calculated one from the Materials Project"}, "ground_state": {"method": "r²SCAN+rVV10", "program": "our DFT code", "energy_above_hull_meV_per_atom": 14, "magnetic_order": "none"}, "notes_on_the_results": {"notes": ["The bands have a gap of 5.79 eV, against a gap of 5.80 eV without spin–orbit coupling. Without spin–orbit coupling the ground state has a narrower gap, of 5.69 eV, but these bands' own was kept.", "Within 0.3 eV of their bottom, the conduction bands have minima at Γ (one valley).", "A null Seebeck coefficient at one doping is where the Fermi level would lie over 0.5 eV beyond the gap, which wasn't calculated.", "The remaining notes are on the crystal's structure and ground state.", "Only estimates put some other structures of this formula higher, so one may still be lower. They rest partly on a stored DFT result in ABINIT's r²SCAN, shifted by a fit to the scale of our DFT code's r²SCAN+rVV10, and partly on a structure that a learned potential relaxed, and DFT didn't."]}, "run_times": {"this_property": ["Our DFT code, r²SCAN single point, 2 runs (7 atoms): 5 s (75 k-points) and 8 s (243 k-points) on 4 vCPUs (AMD EPYC).", "Our DFT code, r²SCAN single point with band energies, 2 runs (7 atoms, 75 k-points): 6 s (bands at 7 k-points) and 8 s (bands at 39 k-points) on 4 vCPUs (AMD EPYC).", "Our DFT code, r²SCAN+SOC single point with band energies, 2 runs (7 atoms, 75 k-points): 5 s (bands at 30 k-points) and 20 s (bands at 85 k-points) on 16 vCPUs.", "Our DFT code, r²SCAN+SOC single point with band energies (7 atoms, 75 k-points, bands at 16 k-points): 15 s on 4 vCPUs (Intel Xeon).", "BoltzTraP2, band interpolation and Boltzmann transport (7 atoms, 10 bands, 91 irreducible k-points): 4 s on 4 vCPUs (AMD EPYC).", "BoltzTraP2, band interpolation and search for valleys (7 atoms, 10 bands, 91 irreducible k-points): 2 s on 4 vCPUs (AMD EPYC).", "Together these used 9.9 vCPU-minutes."]}}